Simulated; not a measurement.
{"formula": "ZnInMoF6", "space_group": "P312", "property": "electric field gradients and quadrupole couplings", "method": {"name": "r²SCAN+U (U = 2.7 eV on Mo)", "program": "dft", "known_error": "In our tests on 74 crystals, none a known magnet or with a U, 83 quadrupole couplings lay typically 10% from the measured ones, but small ones can be far off, and in four salts with nearly degenerate d orbitals Fe's Mössbauer splittings were mostly 1.6 to 3 times too large."}, "notes": ["The gradients are for atoms at rest. Vzz is the tensor's principal value of largest size. A coupling is the size of eQVzz/h, for the isotope's tabulated quadrupole moment Q (Stone, IAEA, INDC(NDS)-0833, 2021).", "Spin–orbit coupling is left out, which can move the gradients at and beside In. In our tests it moved some heavy elements' by next to nothing, and Bi's in Bi₂Se₃ by over half.", "The gradients are those of the magnetic state, whose order, uneven filling of the orbitals or slight distortion can give a site a gradient or an asymmetry that the structure's symmetry forbids. Where it makes a site's atoms differ, the largest is given. An NQR line leaves out the hyperfine field of that order, which would split it.", "The remaining notes are on the crystal's structure and ground state.", "The gap in r²SCAN+U may be too narrow, but a U on Mo or W can also open a gap in a crystal that is really a metal.", "r²SCAN+U can choose the wrong magnetic order, or give one to a crystal that really has none."], "caution": "The crystal's structure or ground state is in some doubt; see the notes after the results.", "structure": {"cell": {"a": 5.499, "c": 5.883}, "sites": [["Zn", "1a", 0, 0, 0], ["In", "1d", "1/3", "2/3", 0.5], ["Mo", "1e", "2/3", "1/3", 0], ["F", "6l", 0.3293, 0.0308, 0.1842]], "relaxed_in": "r²SCAN+U (U = 2.7 eV on Mo)", "starting_structure": "a calculated one from the Alexandria database"}, "values": {"sites": {"Zn": {"Vzz_1e21_V_per_m2": 1.62, "asymmetry": 0.0, "isotope": "67Zn", "quadrupole_coupling_size_MHz": 4.78, "highest_NQR_line_MHz": 1.43}, "In": {"Vzz_1e21_V_per_m2": -2.51, "asymmetry": 0.0, "Vzz_axis": "along c", "isotope": "115In", "quadrupole_coupling_size_MHz": 46.8, "highest_NQR_line_MHz": 7.8}, "Mo": {"Vzz_1e21_V_per_m2": 2.55, "asymmetry": 0.0, "isotope": "95Mo", "quadrupole_coupling_size_MHz": 1.36, "highest_NQR_line_MHz": 0.407}, "F": {"Vzz_1e21_V_per_m2": -6.99, "asymmetry": 0.73}}}, "ground_state": {"method": "r²SCAN+U", "program": "dft", "energy_above_hull_meV_per_atom": 63, "magnetic_order": "ferromagnetic", "kind_of_order_is_decided_in_this_method": false}, "notes_on_the_results": {"notes": ["By Löwdin's projections, In's p orbital along the axis of Vzz holds 0.19 electrons, and the two across it 0.14 each on average. These counts move charge from anions to cations, so they compare only between sites with like neighbours, and to about 0.03 electron. In our tests an imbalance of under 0.2 electron followed the gradient poorly.", "The remaining notes are on the crystal's structure and ground state.", "The lowest calculated mixture of competing phases rests on the fitted energy of Mo, with which that metal's compounds are usually off by 0.1 eV for each of its atoms, and seldom by over 0.3. Alloys and other metal-rich compounds of Mo are left out in r²SCAN+U, and one of them might lower the mixture.", "The magnetic order is undecided, since the lowest states are too close to rank with confidence.", "The gap depends on the order: in r²SCAN+U and on the same k-points, another state, with opposed spins and no net moment, has a gap that is 0.21 eV wider."]}, "run_times": {"this_property": ["r²SCAN+U single point with electric field gradients (9 atoms, 384 k-points, spin-polarised): 57 s on 4 vCPUs (AMD EPYC).", "r²SCAN+U single point (9 atoms, 384 k-points, spin-polarised): 54 s on 4 vCPUs (AMD EPYC).", "Together these used 7.4 vCPU-minutes."]}}